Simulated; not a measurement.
{"property": "XPS core-level shifts at a defect", "host": "cubic BN", "formula": "BN", "space_group": "F-43m", "defect": "C on a site of N next to a vacancy of B", "symbol": "C_N–v_B(-2)", "charge": -2, "series": ["Core-level shifts of the host's atoms around a guest on a site of N next to a vacancy of B in cubic BN"], "method": "Every value is calculated by DFT, and not measured, in the plane-wave PAW program VASP 6.6.1. The cell has 216 sites, on a lattice from r²SCAN in our DFT code, with one mean-value k-point, a cutoff of 410 eV and the PAW files B_GW, C and N. The start is the lowest state of this charge in an earlier search of many sites, shapes and spins, in r²SCAN and HSE06. Its relaxation is in the meta-GGA r²SCAN, as a closed shell. That state's bonds, charges and core levels are used to choose at most three atoms, within 5.5 Å of the defect. On that structure, r²SCAN, the screened hybrid HSE06 and the GGA PBEsol give each one's binding energy as the difference of two total energies (ΔSCF), without and with a whole core hole. Its electron leaves the cell, the valence electrons relax, and the atoms and the other core electrons are held. The hole has no spin, and there is no spin–orbit coupling. Such an energy holds a constant of the PAW file, so only its shift is given, from a reference in the same supercell. Our own code aligns each cell with the perfect one by its far atoms' core levels, and takes out the potential of a charged defect's images, as Kumagai and Oba's point charges (Phys. Rev. B 89, 195205) in the crystal's calculated static permittivity. Bader charges are from critic2, with the smooth valence density summed in the whole density's basins, so they can differ from all-electron ones. The warm-ups start from neutral atoms' density, which in a charged cell draws a harmless warning from VASP's mixer (BRMIX).", "definitions": "A positive shift is to a higher binding energy. It's that between two peaks of one sample, with one Fermi level, in the limit of few defects. A defect that moves the Fermi level also moves all the peaks together, which isn't counted. A charged defect's own potential is counted, with no screening by free carriers or by a nearby defect of the other sign. The initial-state part is from the Kohn–Sham core level in the ground state, and the screening part is the rest, which is negative where the electrons screen the hole better than at the reference. The final state is the one that an SCF with a closed shell reached, and there are no satellites, widths or intensities. Few atoms lie beside a dilute defect, so a shift doesn't show that its peak could be seen. A small v is a vacancy.", "lab_check": "This method missed its lab check, whose mark was a mean miss of 25%. On 36 shifts of a host's atom with one or two known bonds changed, r²SCAN's mean miss was 0.63 eV, or 56% of the measured shifts' mean size (59% in HSE06 and 52% in PBEsol). Of the 34 that were measured at 0.3 eV or more, it gave 33 the right sign and 1 almost no shift, but it gave the smaller shift of Si–H in silicon the wrong sign. All are lines of O, C, Si, Ge or As, so no metal's line was checked, and none was measured at a lone defect in a bulk crystal. They are of the same bond at a surface, at an interface or in a film, where its strain, screening and charge differ. Our shift was too large in 13 of the 14 where our defect was charged (mostly O–H), and too small in 15 of the 22 where it was neutral. On 6 shifts between two forms of a guest, mostly in heavily doped or implanted samples, r²SCAN's mean miss was 2.55 eV (89%), with every sign right. Most of that miss is from two shifts in SiO₂ between forms of opposite charge, which it made about 2.5 times too large.", "known_error": "In our tests in r²SCAN, a cell about twice as large moved 35 shifts at 16 charged defects by a mean 0.02 eV (1.5% of their mean size) and at most 0.08, and 12 shifts at 6 neutral ones by a mean 0.04 eV (6%) and at most 0.15, at a deep defect in silicon. A cutoff of 600 eV with harder PAW files for the light elements moved 20 shifts by a mean 0.01 eV (0.7%). Like atoms' core levels in the perfect cells differ by up to 0.04 eV, and mostly by under 0.01, so a shift of under 0.1 eV means little. Searching 61 defects again, with three times the random moves, found a lower state at 7 of their 183 stable charges (4%).", "notes": ["In our test on one pair of gas molecules, the frozen core of this PAW file for B made the B 1s shift 7% larger than all-electron ΔSCF's in PySCF."], "lines": [{"line": "C 1s", "atom": "C1", "which": "the defect's own C", "neighbours_in_r²SCAN": "3 B at 1.55 Å", "Bader_charge_in_r²SCAN_e": -1.61, "against": "the line of C_N(-1) in the same crystal", "no_value": {"r²SCAN": "With the core hole, the electrons didn't pass our tests of convergence."}}, {"line": "B 1s", "atom": "B4", "which": "the B whose bonds the defect changes most, or one of several such, which is on or near a site of its own, 1.6 Å from the nearest part of the defect", "neighbours_in_r²SCAN": "1 C at 1.55 Å and 3 N at 1.55 to 1.61 Å", "Bader_charge_in_r²SCAN_e": 2.12, "against": "the line of B in the perfect crystal", "shift_eV": {"r²SCAN": -2.07, "HSE06": -2.01, "PBEsol": -2.1}, "agreement_between_methods": "The three methods agree on the sign. They span 0.09 eV, or 4% of their mean size.", "parts_in_r²SCAN_eV": {"initial_state": -1.93, "screening": -0.14}, "alignment_and_images_included_in_r²SCAN_eV": -1.07, "reference_sites_in_r²SCAN": [{"neighbours": "4 N at 1.56 Å", "Bader_charge_e": 2.19}]}, {"line": "N 1s", "atom": "N7", "which": "the N whose bonds the defect changes most, or one of several such, which is on or near a site of its own, 1.7 Å from the nearest part of the defect", "neighbours_in_r²SCAN": "3 B at 1.47 to 1.49 Å", "Bader_charge_in_r²SCAN_e": -2.15, "against": "the line of N in the perfect crystal", "shift_eV": {"r²SCAN": -3.54, "HSE06": -3.62, "PBEsol": -3.53}, "agreement_between_methods": "The three methods agree on the sign. They span 0.09 eV, or 3% of their mean size.", "parts_in_r²SCAN_eV": {"initial_state": -3.37, "screening": -0.17}, "alignment_and_images_included_in_r²SCAN_eV": -1.07, "reference_sites_in_r²SCAN": [{"neighbours": "4 B at 1.56 Å", "Bader_charge_e": -2.19}]}], "structure_in_r²SCAN": {"shape": "One C lies on a 4-fold site of N, with 3 B at 1.55 Å. A 4-fold site of B is empty, 1.67 Å from the C.", "largest_force_eV_per_Å": 0.01, "nearest_and_most_shifted_atoms": {"columns": "atom, x, y and z (Å from the defect's middle), Bader charge (e), and initial-state shift (eV; B 1s, C 1s and N 1s) from its own site in the perfect crystal, or for one of the defect's own atoms from its reference", "rows": ["C1 0.483 0.482 0.482 -1.61 +2.90", "B2 1.309 -0.538 1.308 +2.12 -1.92", "B3 -0.538 1.309 1.308 +2.12 -1.92", "B4 1.310 1.310 -0.537 +2.12 -1.93", "N5 -1.434 0.521 -1.434 -2.14 -3.32", "N6 0.521 -1.434 -1.434 -2.14 -3.32", "N7 -1.435 -1.436 0.521 -2.15 -3.37", "N8 2.228 2.228 0.419 -2.15 -0.79", "N9 0.419 2.228 2.228 -2.15 -0.78", "N10 2.228 0.419 2.228 -2.15 -0.78", "B11 -2.238 -0.443 -2.238 +2.20 -1.56", "B12 -0.443 -2.238 -2.238 +2.20 -1.56", "B13 -2.239 -2.239 -0.442 +2.20 -1.58", "B14 -2.266 -0.511 1.309 +2.20 -1.71", "B15 -0.511 -2.266 1.309 +2.20 -1.71", "B16 -0.510 1.310 -2.266 +2.20 -1.70"]}, "references": {"C_N(-1)": "One C lies on a 4-fold site of N, with 4 B at 1.55 Å."}, "primitive_cell_Å": ["1.8049 -1.8049 0.0000", "-1.8049 0.0000 -1.8049", "1.8049 1.8049 0.0000"], "supercell_matrix": [[-3, 0, 3], [-3, 0, -3], [-3, -6, -3]], "nearest_image_Å": 10.8}, "run_times": ["r²SCAN relaxation in VASP, with core levels and a triplet's single point, 2 runs (215 to 216 atoms): 318 to 503 s each on 16 vCPUs (AMD EPYC).", "r²SCAN relaxation of the perfect cell in VASP, with core levels (216 atoms): 154 s on 16 vCPUs (AMD EPYC).", "r²SCAN single point in VASP, and its Bader charges in critic2, 3 runs (215 to 216 atoms): 117 to 186 s each on 16 vCPUs (AMD EPYC, Intel Xeon).", "r²SCAN single points without a core hole and with each, in VASP, from a semilocal warm-up, 4 runs (215 to 216 atoms): 161 to 3,173 s each on 16 vCPUs (AMD EPYC, Intel Xeon).", "HSE06 single point without a core hole, in VASP, from a semilocal warm-up, 2 runs (215 to 216 atoms): 384 to 555 s each on 16 vCPUs (AMD EPYC, Intel Xeon).", "HSE06 single point with a core hole, in VASP, from a semilocal warm-up, 4 runs (215 to 216 atoms): 319 to 511 s each on 16 vCPUs (AMD EPYC, Intel Xeon).", "PBEsol single points without a core hole and with each, in VASP, from a semilocal warm-up, 3 runs (215 to 216 atoms): 101 to 829 s each on 16 vCPUs (AMD EPYC).", "PBEsol single point without a core hole, in VASP, from a semilocal warm-up (216 atoms): 150 s on 16 vCPUs (AMD EPYC)."]}